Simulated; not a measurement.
{"formula": "Hf3N4", "space_group": "C2/m", "property": "point defect", "of": {"defect": "Yb on Hf's site", "site": ["Hf", "2a", 0, 0, 0]}, "method": {"name": "r²SCAN supercell at one k-point, searched from several starting structures in PBEsol, corrected for its size, and set against HSE06's band edges", "program": "VASP 6.6.1, with our DFT code for the band edges and the permittivity, and pydefect 0.10.1 for the correction", "known_error": "Levels of a 4f shell weren't checked against measurement, but in r²SCAN Eu's lay 1.1 and 2.9 eV nearer the valence band, in two crystals, than an empirical model of spectra puts them; formation energies were 0.5 eV off for Schottky and Frenkel pairs, nearly all in halides, and a like calculation of neutral oxygen vacancies was 0.8 eV off."}, "notes": ["Charges from 0 to −2 were calculated, in a supercell of 63 atoms whose images lie 9.6 Å apart. There, at one mean-value k-point, away from Γ, VASP relaxed nine defect structures with PBEsol, and then, with r²SCAN, the best at each charge that the defect held. A relaxation stops, often at its first step in the second functional, once it is predicted to gain under 4 meV more in the first or 8 meV in the second, and that gain is counted. One that runs out of steps may have up to 50 meV left. The size correction (after Kumagai and Oba) uses a static permittivity of 31 to 64 by axis. Of two sites it is on the one that is lowest at a charge of −2, by 0.02 eV in PBEsol. Its other charges were started only there, and on another site its levels may differ.", "Only the nearest neighbours are listed, so longer bonds may be left out.", "The remaining notes are on the crystal's structure and ground state.", "The gap in r²SCAN is typically 20 to 30% too narrow, by our tests."], "caution": "Some of these results are doubtful; see the notes after them.", "structure": {"cell": {"a": 10.579, "b": 3.201, "c": 5.631, "beta": 105.48}, "sites": [["Hf", "2a", 0, 0, 0], ["Hf", "4i", 0.2272, 0, 0.7262], ["N", "4i", 0.1547, 0, 0.3401], ["N", "4i", 0.3799, 0, 0.1098]], "relaxed_in": "r²SCAN", "starting_structure": "a calculated one from the Open Quantum Materials Database"}, "values": {"stable_charges": null, "transition_levels": null, "formation_energy_with_fermi_level_at_valence_band_top_eV": null, "formation_energy_with_fermi_level_in_mid_gap_eV": null}, "ground_state": {"method": "r²SCAN", "program": "our DFT code", "energy_above_hull_meV_per_atom": 0, "magnetic_order": "none"}, "notes_on_the_results": {"notes": ["The band edges are HSE06's, by our DFT code, 1.9 eV apart. Aligned by the mean electrostatic potential, HSE06's valence-band top lies 0.43 eV below r²SCAN's, and its conduction-band bottom 0.12 eV above r²SCAN's, whose gap is 1.33 eV with the supercell's settings. These values leave out spin–orbit coupling, which hardly changes the ground state's gap. Unless it is said below, a deep level stays put while those edges move, so its depth changes by that edge's shift.", "The defect's levels aren't settled, since at a charge of 0 a run didn't finish or didn't settle.", "The study goes on without counting those runs of the defect, so none of the numbers below is settled. That leaves no calculated state at a charge of 0, though one there may be stable. It may lie far lower, so any formation energy below may be far too high, and any charge beyond those that were calculated is a guess. As the Fermi level rises through the gap, the defect's charge goes from 0 to −1. (0/−1) isn't settled: at a charge of 0, a state that holds its hole may be missing. It isn't known whether the defect can turn positive.", "At a charge of −1, with one unpaired electron and 83% of the atoms' spin on one Yb, it has 6 N at 2.24 to 2.32 Å, where Hf had 6 N at 2.16 to 2.23 Å.", "Formation energy, not settled: 2.10 eV with the Fermi level in mid-gap (3.03 eV or less at the valence-band top and 1.15 eV at the conduction-band bottom), under the conditions of growth that favour the defect most, with chemical potentials, counted from the elements at 0 K, of −2.80 eV for Yb and −3.00 eV for Hf, in equilibrium with N₂ gas at 1000 K and 1 bar and solid YbHfN₂ (structure by analogy).", "At a charge of 0 and −2 at least one starting structure didn't settle, or rearranged the whole cell, and is left out. Where Yb has a partly filled d or f shell, its levels are less sure, since r²SCAN misplaces such a shell. Spin–orbit coupling is left out, though it is strong in the f shell of Yb."]}, "run_times": {"this_property": ["Our DFT code, r²SCAN single point (7 atoms, 108 k-points): 7 s on 4 vCPUs (Intel Xeon).", "Our DFT code, HSE06 single point with band energies (7 atoms, 196 k-points, bands at 4 k-points): 2.3 min on 16 vCPUs (Intel Xeon).", "Our DFT code, r²SCAN single point with band energies (7 atoms, 225 k-points, bands at 4 k-points): 10 s on 4 vCPUs (Intel Xeon).", "Our DFT code, r²SCAN DFPT Γ-point phonons, permittivity and Born charges with their ground state (7 atoms, 240 k-points, further k-points of its own for the field's response): 59 s on 16 vCPUs (AMD EPYC).", "pydefect, finite-size charge corrections, 6 runs: 2 to 4 s each on 4 vCPUs (Intel Xeon), summing to 16 s.", "Its runs, timed or not, include those on the perfect crystal, and any on an element, but not those behind its hull of competing phases."]}}